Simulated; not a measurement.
{"film": "amorphous InGaZnO₄ (cooled at 270 K/ps)", "defect": "one F in place of an O", "series": "F atoms in place of O in amorphous InGaZnO₄ (cooled at 270 K/ps), from site to site", "method": "Plane-wave PAW DFT in our DFT code, at the one k-point (¼, ¼, ¼) and at the film's own fixed lattice. r²SCAN found the structures, with the middle of a smooth cutoff at 330 eV in the searches and then at 540 eV. HSE06, DD-PBE0 and HISS are single points at those structures, at 510 eV. DD-PBE0 has 1/ε∞ = 0.279 of exact exchange, by the film's calculated ε∞, and HISS is a double range-separated hybrid. An even number of electrons was relaxed without spin, and then tested for a lower magnetic state in r²SCAN, but not in the hybrids. \"HSE06, relaxed\" is no single point, but has each structure converged again in HSE06. At each charge DFT relaxed starting structures about the site. Where a first round of those gave a form of the wanted sort, with an even number of electrons, a learned potential proposed more. The lowest form of that sort was taken, which needn't be the lowest in the cell. Where hops were searched, it then settled, step by step, into any lower minimum that it reaches with its charge kept, either over less than 0.2 eV or, if that minimum is no hop away, by a way no higher than its lowest hop. The film wasn't annealed about it. At +1 it's the ion F⁻ at the chosen O's site, or within 2.5 Å of it. At −1, r²SCAN searched for a form that traps two further electrons on metals, of which one lies within 4.2 Å of that site or of the ion. Where there is none, or the level (+1/−1) lies over the conduction edge, it's a shallow donor as far as this search shows, and any such trap is at most metastable. Its starts had the ion at or beside its site, so that form and level are for an ion that has had no time to diffuse away. Parting into a neutral vacancy and a distant ion is often lower, and is estimated apart, where both were calculated. That adds the vacancy's formation energy to that of the added ion that is its cell's lowest in r²SCAN, with no interaction or barrier. Charge 0 wasn't searched, since all three traps of one electron that we tested gave it to the band in a larger cell. A formation energy has the Fermi level at the same method's conduction edge, counts F from ½F₂ and O from ½O₂ at rest, and has Kumagai and Oba's correction for a charge's images. A level (q/q′) is the Fermi level at which those charges' lowest forms tie. Unless they say otherwise, levels are counted from the same method's conduction edge in the perfect cell, with its atoms at rest, so a positive one is in the band. The valence edge is that cell's highest filled level, and a level under it means that the holes would rather be in the band. Two charges' forms may lie at different places, and what is calculated from both then includes the energy of that move. The edges are from a 2×2×2 mesh through Γ. Electrons that spread over more than a quarter of the atoms are the band's, and give no value. Atoms' charges and spins, lengths and harmonic wavenumbers are r²SCAN's, the last with all but the defect's own atoms held. A free energy adds the ideal gases, those atoms' modes and an O₂'s spin states, less the chosen O's three modes for each O of the film that those atoms include or replace, and no other change in the film's vibrations or edges. To see whether the glass itself had relaxed, each of r²SCAN's forms was undone and relaxed, which can miss a gain. A form one hop away wasn't, and may include one. It's the end of a hop that was recorded, and others may end lower. In, Ga and Zn count as bonded to O, F or N within 2.65, 2.35 and 2.5 Å, and to Cl within 0.35 more. Two anions are bonded within 2.1 Å, or 2.3 with Cl. A metal's count of O leaves out an added O₂. Its bond to O is broken or made if it passes that length by 0.15 Å on both sides. Coordinates are in Å from the middle of the defect's anions, or from the O that has most of a lone hole, as are a form's distances to the chosen site and to other forms. The film's change leaves out any atom that is added or taken out, with its bonds.", "film's_making": "The film is modelled by 8 cubic, periodic and stoichiometric cells of 168 atoms, with no surface and no hydrogen of their own. A learned potential cooled each from a melt, at 270 K/ps from 1,900 to 700 K, at no pressure. r²SCAN relaxed the cells to zero pressure, though a cube keeps a shear stress of about 1 GPa, and aged them: it put a vacancy (neutral, and +2) or a proton at each O, or a hydride beside each metal atom, relaxed, undid that and relaxed again, and kept any form that was over 0.04 eV lower with no O–O or metal–metal bond. A wider search can still find lower ones. A sputtered or ALD film isn't made so, and its structure may differ.", "known_errors": "At 30 sites of ten such defects in three compositions, r²SCAN's search was repeated with up to twice the starts and other random shakes. Of their 55 forms, 51 kept their energy within 0.05 eV. The other four differed by 0.3 to 0.5 eV (20 to 35% of r²SCAN's mean gap), two each way, so a search can miss a lower form. The two that fell were among the five traps beside F or Cl, so the level (+1/−1) may well be too high, there by 0.15 eV. In cells four times as large, relaxed again in r²SCAN at the lower cutoff and with no new search, 55 formation energies moved by 0.13 eV, and 39 levels by 0.12 (root mean squares; both about 9% of that gap). Those of charged added O, of two holes and of two trapped electrons moved by up to 0.5. At the same structures, 16 r²SCAN levels differed in VASP by 0.04 eV, and 47 formation energies by 0.08 (root mean squares; 3 and 6% of that gap). From each method's conduction edge, 27 two-electron levels of added O, and of N, F or Cl in an O's place, lay on average 0.60 eV higher in r²SCAN than in the RPA with G₀W₀'s edge, and 0.42 higher in HSE06 (20 and 14% of G₀W₀'s gap). DD-PBE0's and HISS's differed from the RPA's by 2 and 4% of it (root mean squares).", "lab_check": "No energy or level of this defect in an amorphous film was compared with a measurement, so those and their trends with composition are unchecked. In crystals, the enthalpies of making ZnF₂ and GaF₃ from their metals' oxides and F₂, with O₂ given off, were compared with measured ones, at 298 K and with r²SCAN's harmonic modes. HSE06's were 2.5% off (0.05 eV for each F; a root mean square), within our bar of 0.2 eV, r²SCAN's and DD-PBE0's 3%, and HISS's 6%. In crystalline In₂O₃ and ZnO, r²SCAN's search found no form that traps further electrons. That agrees with measured films of In₂O₃ and (Mg,Zn)O, in which F is a shallow donor, though most of their F gives no carrier. HSE06's gap of amorphous InGaZnO₄ is 21% under measured ones, and DD-PBE0's and HISS's are 8 to 9% over.", "cell": {"atoms": "In24 Ga24 Zn24 O96", "side_Å": 12.9, "film's_density_g/cm³": 5.75}, "site": "cell 7, site 73 (In2Ga2), an O that was chosen at random, apart from its cell's others", "that_O_in_the_perfect_film": {"its_metals_(and_how_many_O_each_has)": "Ga at 1.90 Å (5 O), Ga at 2.04 Å (5 O), In at 2.12 Å (6 O), In at 2.30 Å (6 O)", "Bader_charge_e": -1.31, "electron's_potential_energy_over_the_mean_at_O_eV": -0.1, "atoms_within_3.5_Å_of_it_xyz": "O 0.00 0.00 0.00; Ga 1.25 1.42 -0.17; Ga 0.52 -1.19 -1.57; In -0.93 -1.33 1.36; In -1.86 1.28 -0.40; O 1.28 0.57 -1.96; O -0.61 -2.46 -0.68; O -2.61 -0.67 0.24; O -0.09 2.67 -0.69; O 0.99 1.98 1.74; O -1.31 0.01 2.92; O 0.85 -2.48 1.85; O -2.09 0.61 -2.47; O 3.16 -0.70 0.98"}, "cell's_gap_eV": {"r²SCAN": 1.48, "HSE06": 2.6, "DD-PBE0": 3.58, "HISS": 3.5, "HSE06, relaxed": 2.66}, "calculated_static_permittivity_in_the_correction": 12.3, "charges": [{"charge": "+1", "starting_structures": "22", "it_is": "a fluoride ion", "its_anions": [{"atom": "F", "its_metals_(and_how_many_O_each_has)": "Ga at 1.93 Å (4 O), In at 2.14 Å (5 O)", "Bader_charge_e": -0.8}], "from_the_chosen_site_Å": 0.94, "film's_change": {"furthest_move": "O by 0.99 Å", "move_over_0.5_Å": "3 O, 3 Zn and 1 In", "bonds_broken": "2 In–O and 5 Zn–O", "bonds_made": "3 In–O and 3 Zn–O"}, "atoms_within_3.5_Å_xyz": "F 0.00 0.00 0.00; Ga 0.54 1.75 -0.59; In -1.58 -1.05 1.00; Ga -0.11 -1.08 -2.15; O 0.38 0.76 -2.29; O 0.19 2.28 1.24; O -1.29 -2.06 -1.08; O 0.15 -2.29 1.43; O 2.68 -0.58 0.56; O -3.12 -0.17 -0.21; O -1.96 0.33 2.47; Ga 1.95 -2.01 1.58; In -0.22 1.25 2.95; O 2.34 2.16 -0.51; O -0.89 2.89 -1.15; O 1.57 -1.89 -2.29; Zn 3.00 -0.74 -1.45", "its_own_atoms'_wavenumbers_cm⁻¹": [483, 265, 200], "formation_energy_eV": {"r²SCAN": -1.11, "HSE06": -0.94, "DD-PBE0": -0.56, "HISS": -0.72, "HSE06, relaxed": -0.9}, "of_which_the_images'_correction_in_r²SCAN_eV": 0.12, "to_add_for_a_free_energy_eV": {"against": "1 bar of F₂ and 0.2 bar of O₂"}}, {"charge": "−1", "starting_structures": "49, of which 36 shared their charge with a band, or had no bond to hold it", "it_is": "a fluoride ion, with two electrons trapped near it", "its_anions": [{"atom": "F", "its_metals_(and_how_many_O_each_has)": "Ga at 1.99 Å (4 O), In at 2.17 Å (5 O), In at 2.34 Å (5 O)", "Bader_charge_e": -0.81}], "trapped_electrons": {"of_the_highest_filled_level": "Ga with 3 O has 21% (and gains 0.63 e), In with 4 O has 15% (and gains 0.41 e)", "closest_of_those_metals": "Ga–In at 2.82 Å, against 4.08 in the perfect film"}, "from_the_chosen_site_Å": 0.26, "film's_change": {"furthest_move": "Ga by 0.95 Å", "move_over_0.5_Å": "1 Ga, 1 O and 1 Zn", "bonds_broken": "1 Ga–O and 1 Zn–O", "bonds_made": "2 Zn–O"}, "atoms_within_3.5_Å_xyz": "F 0.00 0.00 0.00; Ga 1.37 1.40 -0.33; In -0.96 -1.51 1.23; In -1.88 1.23 -0.67; O 1.39 0.27 -1.96; Ga 0.69 -1.53 -1.94; O -2.52 -0.73 0.00; O 1.04 1.91 1.49; O -0.03 2.48 -0.97; O -0.54 -2.49 -0.92; O -1.24 -0.07 2.69; O 0.85 -2.69 1.41; In 0.71 0.55 3.11; O -2.04 2.50 1.01; O -1.98 0.50 -2.72; Ga 2.21 -1.63 2.14", "its_own_atoms'_wavenumbers_cm⁻¹": [469, 265, 206], "trapped_electrons'_Kohn–Sham_level_from_the_conduction_edge_eV": {"r²SCAN": -0.25, "HSE06": -0.81, "DD-PBE0": -1.67, "HISS": -1.3, "HSE06, relaxed": -0.96}, "formation_energy_eV": {"r²SCAN": 1.16, "HSE06": 1.02, "DD-PBE0": 0.64, "HISS": 0.87, "HSE06, relaxed": 0.98}, "of_which_the_images'_correction_in_r²SCAN_eV": 0.07, "to_add_for_a_free_energy_eV": {"against": "1 bar of F₂ and 0.2 bar of O₂"}}], "between_the_charges'_forms_in_r²SCAN_Å": {"+1 and −1": 1.0}, "levels_from_the_conduction_edge_eV": {"(+1/−1)": {"r²SCAN": 1.14, "HSE06": 0.98, "DD-PBE0": 0.6, "HISS": 0.79, "HSE06, relaxed": 0.94}}, "stablest_of_these_charges_at_the_conduction_edge,_before_any_hop": {"r²SCAN": "+1", "HSE06": "+1", "DD-PBE0": "+1", "HISS": "+1", "HSE06, relaxed": "+1"}, "those_methods_agree_on_it": true, "formation_energy_of_this_site's_bare_vacancy,_before_any_settling_elsewhere,_by_charge_eV": {"+2": {"r²SCAN": 2.62, "HSE06": 2.71, "DD-PBE0": 3.52, "HISS": 3.51, "HSE06, relaxed": 2.75}, "0": {"r²SCAN": 4.02, "HSE06": 3.85, "DD-PBE0": 3.96, "HISS": 4.37, "HSE06, relaxed": 3.79}}, "energy_of_filling_it_from_½F₂,_with_electrons_at_the_conduction_edge_eV": {"from charge 0 to +1": {"r²SCAN": -5.13, "HSE06": -4.79, "DD-PBE0": -4.52, "HISS": -5.09, "HSE06, relaxed": -4.69}, "from charge +2 to +1": {"r²SCAN": -3.73, "HSE06": -3.65, "DD-PBE0": -4.08, "HISS": -4.23, "HSE06, relaxed": -3.65}}, "if_it_parts_into_that_vacancy_and_a_distant_ion": {"added_ions_compared_in_this_cell": 2, "formation_energy_of_the_lowest_at_−1_eV": {"r²SCAN": -3.33, "HSE06": -3.29, "DD-PBE0": -3.75, "HISS": -3.93, "HSE06, relaxed": -3.32}, "its_sum_with_the_neutral_vacancy's_eV": {"r²SCAN": 0.69, "HSE06": 0.56, "DD-PBE0": 0.21, "HISS": 0.45, "HSE06, relaxed": 0.47}, "that_sum_over_the_searched_form_at_−1_eV": {"r²SCAN": -0.47, "HSE06": -0.47, "DD-PBE0": -0.43, "HISS": -0.43, "HSE06, relaxed": -0.51}, "level_(+1/−1)_with_that_sum,_from_the_conduction_edge_eV": {"r²SCAN": 0.9, "HSE06": 0.75, "DD-PBE0": 0.38, "HISS": 0.58, "HSE06, relaxed": 0.69}}, "notes": ["At charge +1, this is the form into which it settled while its hops were searched, 0.09 eV under the first search's lowest in r²SCAN. ", "At charge +1, the film doesn't go back once the defect is undone, but in r²SCAN stays 0.15 eV over where it began.", "At charge −1, in r²SCAN, the highest filled level lies over the conduction edge or within 0.3 eV of it, so in a larger cell the band may take its electrons.", "In r²SCAN, HSE06, DD-PBE0, HISS and relaxed HSE06 it's a shallow donor here, unless the ion can leave its site behind, and this form at −1 is at most metastable."], "note_on_the_runs": "A run of rough relaxations has up to four, with the time of all and the steps of the longest.", "run_times": ["rough r²SCAN relaxations of a search, in our DFT code, 30 runs (168 atoms): 97 to 1,284 s each on 4 vCPUs (AMD EPYC, Intel Xeon).", "relaxations with a learned potential, and not DFT (168 atoms): 5 s on one shared H100.", "r²SCAN relaxation and single point, in our DFT code, 4 runs (168 atoms): 182 to 530 s each on 8 vCPUs (AMD EPYC, Intel Xeon).", "single points in HSE06, DD-PBE0, HISS, with the search for lower states, in our DFT code, 3 runs (168 atoms): 41 to 53 s each on one H100.", "HSE06 relaxation and single point, in our DFT code, 3 runs (168 atoms): 23 to 37 s each on one H100.", "r²SCAN force constants by finite differences, in our DFT code, 4 runs (168 atoms): 232 to 619 s each on 8 vCPUs (AMD EPYC, Intel Xeon).", "the molecule F₂ in each method, with its modes, in our DFT code (2 atoms): 166 s on 8 vCPUs (AMD EPYC).", "the molecule O₂ in each method, in our DFT code (2 atoms): 69 s on one H200.", "rough r²SCAN relaxations of a search, in our DFT code (168 atoms): 44 s on 8 vCPUs (AMD EPYC).", "r²SCAN relaxation and single point, in our DFT code (168 atoms): 13 s on one H200.", "single points in HSE06, DD-PBE0, HISS, with the search for lower states, in our DFT code (168 atoms): 37 s on one H200.", "HSE06 relaxation and single point, in our DFT code (168 atoms): 21 s on one H200.", "single points in r²SCAN, HSE06, DD-PBE0, HISS, with the search for lower states, in our DFT code (168 atoms): 123 s on one H200.", "single points in HSE06, with the search for lower states, in our DFT code (168 atoms): 37 s on one H200."]}